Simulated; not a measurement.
{"formula": "CsHF2", "space_group": "I4/mcm", "property": "dielectric response", "method": {"name": "r²SCAN perturbation theory, at 0 K", "program": "dft"}, "notes": ["Any group that turns in the real crystal, and would add to the static permittivity, is held here in one orientation.", "The indices and the reflectance, at normal incidence, hold well below the gap and above the vibrations, and the polarisability is by Clausius and Mossotti's relation. A single permittivity is a mean over directions, and the single index and the reflectance follow from the mean electronic permittivity. The principal indices are listed lowest first, and the birefringence is their spread.", "Tensors have x along a and y in the plane of a and b, and a Born tensor is that of the atom at its site's listed position, with a row for each direction of the field.", "The listed frequencies are harmonic, at Γ and transverse, with each degenerate set given once. Stability away from Γ wasn't calculated.", "The remaining notes are on the crystal's structure and ground state.", "The gap of a halide in r²SCAN is typically 25 to 35% too narrow, by our tests."], "caution": "Some of these results are doubtful; see the notes after them.", "values": {"static_permittivity": 7.04, "electronic_permittivity": 2.06, "ionic_permittivity": 4.98, "refractive_index": 1.44, "principal_refractive_indices": [1.435, 1.437, 1.437], "birefringence": 0.002, "reflectance_below_the_gap": 0.032, "electronic_polarisability_Å3_per_formula_unit": 4.56, "static_permittivity_tensor": [[7.68, 0, 0], [0, 7.68, 0], [0, 0, 5.77]], "electronic_permittivity_tensor": [[2.06, 0, 0], [0, 2.06, 0], [0, 0, 2.06]], "born_charges_e": [{"site": "Cs", "mean": 1.3, "tensor": [[1.24, 0, 0], [0, 1.24, 0], [0, 0, 1.42]]}, {"site": "H", "mean": 0.94, "tensor": [[1.26, 0.91, 0], [0.91, 1.26, 0], [0, 0, 0.31]]}, {"site": "F", "mean": -1.12, "tensor": [[-1.25, -0.32, 0], [-0.32, -1.25, 0], [0, 0, -0.86]]}], "infrared_active_frequencies_cm-1": [90, 112, 133, 1219, 1247, 1343], "permittivity_that_each_adds": [2.38, 1.22, 0.7, 0.2, 0.02, 0.46], "other_optical_frequencies_cm-1": [46, 76, 106, 108, 125, 138, 639, 643, 1273], "highest_polar_longitudinal_frequency_cm-1": 1602}, "structure": {"cell": {"a": 6.116, "c": 7.815}, "sites": [["Cs", "4a", 0, 0, 0.25], ["H", "4d", 0, 0.5, 0], ["F", "8h", 0.1316, 0.6316, 0]], "relaxed_in": "r²SCAN", "starting_structure": "a calculated one from the Materials Project"}, "ground_state": {"method": "r²SCAN", "program": "dft", "energy_above_hull_meV_per_atom": 0, "magnetic_order": "none"}, "notes_on_the_results": {"notes": ["Of the 4.98 that the ions add to the mean permittivity, 2.38 comes from the vibration at 90 cm⁻¹ (kinetic energy 83% F and 16% Cs), 1.22 from that at 112 cm⁻¹ (76% F and 23% Cs) and 0.70 from that at 133 cm⁻¹ (91% F). The polar vibrations' mean frequency, weighted by what each adds and taken over inverse squares, is 107 cm⁻¹.", "The lowest optical vibration's kinetic energy is 82% Cs and 18% F, and the highest one's 98% H.", "A proton lies in a short hydrogen bond, which harmonic vibrations describe poorly.", "The structure's symmetry forbids piezoelectricity."], "on_the_method": {"known_error": "In our tests against measurements, in r²SCAN, electronic permittivities of main-group and closed-shell compounds were typically 4% too high (65 crystals), and static ones under 20 were 4% off (85, mostly measured at room temperature), but no tested crystal was molecular or hydrogen-bonded."}}, "run_times": {"this_property": ["r²SCAN DFPT Γ-point phonons, permittivity and Born charges with their ground state (8 atoms, 75 k-points, further k-points of its own for the field's response): 32 s on 4 vCPUs (Intel Xeon)."]}}